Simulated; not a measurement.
{"formula": "GdTa3O9", "space_group": "C2/m", "property": "Mössbauer parameters", "of": {"nucleus": "155Gd"}, "method": {"name": "r²SCAN", "program": "dft", "known_error": "In our tests its isomer shifts missed 17 measured ones by 0.02 mm/s on average, of a range of 0.7."}, "notes": ["The parameters are for atoms at rest. Velocities are for the γ ray of 86.5 keV. The coupling is eQVzz, for the ground level's tabulated quadrupole moment Q of +1270 mb (Stone, IAEA, INDC(NDS)-0833, 2021).", "The isomer shift is against a source in SmPd₃, from the density at the nucleus by a straight line that is fitted to the measured shifts of 17 sites. Thirteen of those sites are in closely related silicides, and none is in an oxide. In our tests on three metals, Vzz was 0.4 to 1.6 times the measured one.", "Spin–orbit coupling is left out, which can move the gradients at and beside Gd and Ta. In our tests it moved some heavy elements' by next to nothing, and Bi's in Bi₂Se₃ by over half.", "The gradients are those of the magnetic state, whose order, uneven filling of the orbitals or slight distortion can give a site a gradient or an asymmetry that the structure's symmetry forbids.", "The remaining notes are on the crystal's structure and ground state.", "The gap in r²SCAN is typically 20 to 30% too narrow, by our tests.", "r²SCAN can choose the wrong magnetic order, or give one to a crystal that really has none."], "caution": "The crystal's structure or ground state is in some doubt; see the notes after the results.", "structure": {"cell": {"a": 12.458, "b": 7.551, "c": 6.496, "beta": 94.52}, "sites": [["Gd", "4i", 0.2324, 0, 0.5532], ["Ta", "4e", 0.25, 0.25, 0], ["Ta", "8j", 0.034, 0.2478, 0.2634], ["O", "4i", 0.0417, 0, 0.211], ["O", "4i", 0.2274, 0, 0.9182], ["O", "4i", 0.4265, 0, 0.689], ["O", "8j", 0.0901, 0.214, 0.5697], ["O", "8j", 0.0917, 0.2895, 0.953], ["O", "8j", 0.2086, 0.2129, 0.2823]], "relaxed_in": "r²SCAN", "starting_structure": "a calculated one from the Alexandria database"}, "values": {"sites": {"Gd": {"isomer_shift_mm_per_s": 0.61, "quadrupole_coupling_mm_per_s": 7.54, "Vzz_1e21_V_per_m2": 17.1, "asymmetry": 0.46, "Vzz_axis": "at 66° to its shortest bond (to O)"}}}, "ground_state": {"method": "r²SCAN", "program": "dft", "energy_above_hull_meV_per_atom": 14, "magnetic_order": "antiferromagnetic"}, "notes_on_the_results": {"notes": ["No hyperfine field is given, since in our tests at Eu and Gd its contact part was 3 to 8 times the whole measured field.", "The remaining notes are on the crystal's structure and ground state.", "The crystal lies 14 meV per atom above another structure of this formula, one from the Materials Project in space group P2_1/m."]}, "run_times": {"this_property": ["r²SCAN single point with electric field gradients (26 atoms, 120 k-points, spin-polarised): 72 s on 16 vCPUs (AMD EPYC)."]}}